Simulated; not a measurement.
{"material": "amorphous SiO₂/largely crystalline HfO₂ with an oxide layer of 75% Na and 25% Ta", "family": "dipole layers between amorphous silica and largely crystalline hafnia", "design": {"dopant": "Na", "codopant": "Ta", "share": 25}, "added_cations_1e14_per_cm2": {"Na": 5.44, "Ta": 1.81}, "method": "Learned potentials made this structure. NEP89 quenched the two films, and PET-MAD relaxed them, and then, with every mass set to 25 u, melted the middle of the stack at 5000 K, held it at 3200 K for 4.5 ps, cooled it to 1400 K in 9 ps and then to 100 K, and relaxed it. r²SCAN at 500 eV (PAW, Γ point, dipole correction) then relaxed it for up to 12 steps, towards 0.12 eV/Å. Atoms tagged 0 stayed where the potentials put them, and those tagged 2 moved as one body. The undoped stacks' and crystalline oxides' values were calculated beforehand in the DFT code, with the same PAW files. A threshold shift is the vacuum step of a blank, which is the same stack with a layer of HfO₂, less this stack's.", "check_against_measurements": "This method missed its check: for six elements, differences between mean shifts were 0.32 V off, where 0.25 was allowed and predicting no change gives 0.44. That supports a large change's direction, and not its size. The other quantities are unchecked. No measured shift was compared for Na.", "limits": "There is no silicon channel, gate metal or fixed charge, and the layer was put at the interface by hand. The potentials have no explicit long-range electrostatics. PET-MAD's energies favour large dipoles more than r²SCAN's do, so it probably exaggerates differences between layers. The slab's free faces can set its gap. The melt's height is fixed by an assumed volume for each oxide, which the added thickness mostly repeats.", "note": "This is one small glass. Its step scatters from glass to glass by 0.6 to 1.2 V, depending on the layer, so only the mean of many is a prediction. A state's shares are as the DFT code divides it among the atoms, and another division would give other shares.", "zero_of_the_shifts": "The blank only adds HfO₂ to HfO₂, which should shift nothing, yet its vacuum step lies 0.26 ± 0.05 V from that of the stack with no layer, for an unknown cause. So the zero of these shifts is unsure by about that much, and those from the blank were mostly more negative than the measured ones.", "threshold_shift_of_all_cells_V": {"mean": -1.334, "standard_error": 0.088, "cells": 127, "mean_from_the_stack_with_no_layer": -1.066}, "r2SCAN": {"vacuum_step_hafnia_less_silica_eV": -0.571, "slab_gap_eV": 3.115, "highest_filled_state_shares": {"Si": 0.05, "O": 0.94, "Hf": 0.0, "Na": 0.01, "Ta": 0.0}, "lowest_empty_state_shares": {"Si": 0.01, "O": 0.43, "Hf": 0.44, "Na": 0.03, "Ta": 0.1}, "threshold_shift_V": -1.404, "largest_force_left_eV_per_angstrom": 0.705, "dopants": {"Na": {"effective_coordination_number": 4.04, "oxygen_bond_angstrom": 2.387, "share_of_its_oxygens_on_Si": 0.48, "share_of_its_oxygens_on_Hf": 0.64}, "Ta": {"effective_coordination_number": 4.43, "oxygen_bond_angstrom": 1.907, "share_of_its_oxygens_on_Si": 0.22, "share_of_its_oxygens_on_Hf": 0.78}}, "Si_O_Si_bridges": 42, "oxygens_on_one_Si": 12, "O_O_bonds": 0}, "structure_from_the_learned_potentials": {"cell_angstrom": [10.5, 10.5, 29.0], "elements": "Si Si O O O Si O Si Si O O Si O O Si O O O O O O Si O O Si Si Si Si O O O Si O O O O Si O Si O O O O O Si O O O Si O O Si O Si O O Si O O O Si O Si O O O O O Si O Si O O O O Hf O Hf O Hf O O Hf O Hf Hf O O Hf O O O Hf O Hf O Hf O O O Hf O Hf O Hf Hf O Hf O O O O O O O O O O O O Hf O O O O Hf Hf O O Hf O O O Hf Hf Hf O Hf O O Hf O O O O O Na O Na O Na O O Ta O Na Na Na Ta O", "tags": "0110110001000111101101101011110110011101111111001001001110100000110001002121111122221222211212122111112211122121112121212212121212222122211122111111111111111111", "positions_angstrom": [[5.265, 9.789, 6.47], [7.545, 5.803, 9.544], [0.798, 3.611, 14.502], [4.364, 3.748, 6.875], [8.599, 5.168, 10.625], [0.199, 4.651, 13.413], [2.082, 4.79, 7.526], [4.171, 7.804, 8.483], [0.012, 1.104, 7.197], [1.501, 0.581, 12.361], [4.382, 6.175, 8.203], [0.307, 8.926, 6.205], [2.952, 1.602, 7.68], [0.417, 8.557, 12.825], [1.018, 7.186, 12.195], [7.835, 3.019, 13.218], [6.921, 5.593, 12.872], [5.263, 8.869, 7.848], [5.639, 9.082, 15.291], [9.192, 8.413, 9.971], [6.665, 4.502, 8.996], [3.85, 7.018, 11.378], [1.742, 2.916, 9.402], [0.81, 10.486, 6.309], [4.214, 2.306, 14.131], [8.231, 9.89, 6.442], [7.17, 8.727, 14.623], [6.57, 7.002, 12.197], [3.171, 4.297, 16.078], [2.772, 2.945, 11.682], [0.596, 0.721, 8.695], [7.761, 4.5, 13.709], [0.275, 10.466, 14.505], [3.448, 6.298, 5.834], [4.139, 8.991, 5.544], [7.216, 8.252, 13.036], [2.814, 1.32, 11.779], [7.501, 2.088, 10.306], [2.056, 1.378, 9.013], [2.499, 7.666, 11.889], [0.452, 6.422, 10.881], [2.719, 9.476, 14.059], [6.719, 6.823, 10.566], [4.312, 3.785, 13.479], [10.188, 5.037, 10.533], [4.099, 1.189, 12.844], [1.498, 8.148, 5.414], [10.365, 4.466, 9.002], [1.275, 9.839, 13.441], [6.758, 9.815, 5.784], [2.825, 8.132, 7.625], [6.365, 3.091, 9.819], [8.307, 6.558, 8.295], [2.994, 7.885, 6.017], [4.141, 7.908, 10.062], [2.909, 0.741, 10.25], [4.055, 3.949, 11.842], [8.932, 0.849, 6.834], [1.056, 6.04, 13.387], [9.318, 9.075, 5.516], [3.603, 5.219, 7.095], [0.397, 2.699, 7.086], [4.455, 2.186, 7.482], [5.073, 0.924, 6.644], [5.413, 3.436, 11.152], [3.65, 5.399, 11.272], [5.297, 2.321, 8.881], [10.45, 8.149, 7.624], [1.056, 3.74, 8.195], [4.995, 7.293, 12.449], [9.045, 8.014, 8.453], [8.076, 9.159, 7.875], [2.066, 5.648, 23.526], [5.652, 9.589, 19.762], [9.061, 5.648, 23.522], [7.29, 3.214, 19.409], [5.332, 1.877, 19.815], [3.83, 3.489, 19.554], [0.448, 7.274, 19.093], [7.406, 0.232, 19.373], [9.055, 2.839, 23.582], [2.06, 0.398, 23.532], [0.312, 1.69, 23.16], [0.316, 0.436, 21.576], [9.024, 8.097, 18.4], [9.068, 9.527, 22.062], [9.066, 0.399, 23.534], [0.312, 3.162, 21.774], [3.814, 6.938, 23.158], [1.992, 6.891, 16.665], [0.781, 4.193, 17.497], [5.563, 8.088, 23.585], [7.012, 2.589, 16.162], [5.559, 0.397, 23.518], [1.86, 8.501, 18.061], [7.321, 0.431, 21.576], [2.064, 4.275, 22.055], [9.053, 4.398, 19.844], [1.906, 4.212, 19.961], [7.765, 7.516, 15.542], [5.748, 8.56, 17.394], [3.839, 5.203, 18.494], [9.059, 4.273, 22.056], [7.299, 5.684, 21.576], [9.615, 0.182, 16.008], [4.024, 0.373, 19.262], [10.327, 9.068, 17.204], [5.556, 4.278, 22.059], [2.066, 2.84, 23.583], [3.916, 7.863, 18.05], [2.064, 8.09, 23.584], [9.262, 6.157, 17.546], [4.79, 10.385, 17.392], [2.346, 9.686, 19.662], [7.318, 8.408, 21.773], [7.07, 4.129, 17.629], [5.559, 5.646, 23.537], [8.902, 9.389, 19.916], [3.801, 0.429, 21.571], [8.625, 1.754, 19.722], [5.564, 9.519, 22.055], [5.556, 2.838, 23.583], [3.021, 2.005, 18.526], [3.814, 8.404, 21.765], [7.132, 4.509, 15.226], [3.808, 1.688, 23.152], [3.766, 10.338, 15.54], [3.81, 3.152, 21.758], [7.014, 7.224, 18.356], [7.313, 6.937, 23.16], [0.316, 8.408, 21.763], [0.318, 5.685, 21.571], [7.306, 3.158, 21.764], [0.231, 5.258, 19.197], [0.316, 6.942, 23.154], [2.065, 9.526, 22.057], [3.818, 5.681, 21.574], [7.41, 5.917, 16.773], [6.9, 1.686, 17.911], [0.678, 1.549, 16.725], [7.309, 1.692, 23.154], [9.068, 8.088, 23.586], [2.369, 9.847, 16.717], [5.66, 4.345, 20.005], [8.756, 1.961, 15.871], [8.107, 10.005, 14.807], [0.445, 1.649, 19.618], [7.684, 9.596, 17.637], [10.447, 7.012, 15.49], [5.376, 6.563, 16.386], [9.29, 2.192, 11.769], [5.51, 1.792, 14.944], [9.262, 5.173, 13.933], [1.524, 3.085, 16.209], [0.085, 4.076, 11.858], [8.089, 10.362, 9.796], [5.209, 6.678, 19.922], [6.462, 1.581, 12.382], [3.618, 5.966, 16.865], [3.005, 1.813, 15.132]]}, "structure_after_r2SCAN": {"cell_angstrom": [10.5, 10.5, 29.0], "elements": "Si Si O O O Si O Si Si O O Si O O Si O O O O O O Si O O Si Si Si Si O O O Si O O O O Si O Si O O O O O Si O O O Si O O Si O Si O O Si O O O Si O Si O O O O O Si O Si O O O O Hf O Hf O Hf O O Hf O Hf Hf O O Hf O O O Hf O Hf O Hf O O O Hf O Hf O Hf Hf O Hf O O O O O O O O O O O O Hf O O O O Hf Hf O O Hf O O O Hf Hf Hf O Hf O O Hf O O O O O Na O Na O Na O O Ta O Na Na Na Ta O", "tags": "0110110001000111101101101011110110011101111111001001001110100000110001002121111122221222211212122111112211122121112121212212121212222122211122111111111111111111", "positions_angstrom": [[5.265, 9.789, 6.47], [7.519, 5.815, 9.522], [0.756, 3.686, 14.445], [4.364, 3.748, 6.875], [8.577, 5.22, 10.606], [0.173, 4.716, 13.393], [2.082, 4.79, 7.526], [4.171, 7.804, 8.483], [0.012, 1.104, 7.197], [1.338, 0.621, 12.246], [4.382, 6.175, 8.203], [0.307, 8.926, 6.205], [2.952, 1.602, 7.68], [0.214, 8.617, 12.715], [0.909, 7.274, 12.128], [7.836, 3.136, 13.109], [6.985, 5.744, 12.801], [5.263, 8.869, 7.848], [5.291, 9.288, 15.01], [9.163, 8.402, 9.972], [6.665, 4.502, 8.996], [3.68, 7.023, 11.323], [1.751, 2.917, 9.385], [0.81, 10.486, 6.309], [3.973, 2.5, 14.032], [8.231, 9.89, 6.442], [6.818, 8.97, 14.362], [6.439, 7.045, 12.078], [2.892, 4.593, 15.87], [2.655, 2.949, 11.622], [0.596, 0.721, 8.695], [7.751, 4.597, 13.635], [-0.14, 10.658, 14.271], [3.448, 6.298, 5.834], [4.139, 8.991, 5.544], [6.914, 8.437, 12.802], [2.694, 1.336, 11.749], [7.401, 2.092, 10.388], [2.056, 1.378, 9.013], [2.399, 7.784, 11.866], [0.423, 6.483, 10.799], [2.306, 9.544, 14.122], [6.628, 6.851, 10.461], [4.109, 3.954, 13.355], [10.165, 5.084, 10.51], [3.923, 1.23, 12.871], [1.498, 8.148, 5.414], [10.365, 4.466, 9.002], [0.946, 9.949, 13.354], [6.758, 9.815, 5.784], [2.825, 8.132, 7.625], [6.309, 3.117, 9.856], [8.307, 6.558, 8.295], [2.994, 7.885, 6.017], [4.071, 7.943, 10.053], [2.903, 0.733, 10.244], [3.88, 4.025, 11.719], [8.932, 0.849, 6.834], [0.979, 6.145, 13.322], [9.318, 9.075, 5.516], [3.603, 5.219, 7.095], [0.397, 2.699, 7.086], [4.455, 2.186, 7.482], [5.073, 0.924, 6.644], [5.282, 3.561, 11.094], [3.372, 5.432, 11.103], [5.297, 2.321, 8.881], [10.45, 8.149, 7.624], [1.056, 3.74, 8.195], [4.85, 7.095, 12.395], [9.045, 8.014, 8.453], [8.076, 9.159, 7.875], [1.534, 5.833, 23.358], [5.161, 9.889, 19.543], [8.529, 5.833, 23.354], [6.916, 3.561, 19.306], [4.259, 2.034, 19.558], [3.26, 3.72, 19.296], [0.05, 7.515, 18.91], [6.987, 0.449, 19.215], [8.522, 3.024, 23.414], [1.528, 0.583, 23.364], [-0.22, 1.875, 22.992], [-0.216, 0.621, 21.408], [8.658, 8.351, 18.199], [8.536, 9.712, 21.894], [8.534, 0.584, 23.365], [-0.22, 3.348, 21.605], [3.281, 7.123, 22.99], [1.63, 7.187, 16.452], [0.381, 4.434, 17.334], [5.031, 8.273, 23.417], [6.578, 2.843, 16.184], [5.027, 0.583, 23.35], [1.448, 8.734, 17.84], [6.789, 0.616, 21.407], [1.532, 4.461, 21.886], [8.608, 4.642, 19.653], [1.36, 4.361, 19.782], [7.403, 7.816, 15.369], [5.441, 8.788, 17.123], [3.357, 5.538, 18.338], [8.527, 4.458, 21.888], [6.767, 5.869, 21.408], [9.18, 0.364, 15.805], [3.498, 0.426, 18.85], [9.989, 9.291, 16.97], [5.024, 4.463, 21.89], [1.534, 3.025, 23.414], [3.584, 8.225, 17.818], [1.531, 8.275, 23.416], [8.884, 6.382, 17.376], [4.61, 10.658, 17.09], [1.82, 9.891, 19.498], [6.786, 8.594, 21.605], [6.624, 4.46, 17.53], [5.027, 5.831, 23.368], [8.436, 9.58, 19.748], [3.269, 0.614, 21.402], [8.145, 1.987, 19.627], [5.032, 9.704, 21.887], [5.024, 3.023, 23.414], [2.455, 2.523, 17.797], [3.282, 8.59, 21.597], [6.999, 4.646, 15.11], [3.276, 1.874, 22.984], [3.453, 10.573, 15.375], [3.278, 3.337, 21.589], [6.687, 7.51, 18.149], [6.781, 7.122, 22.992], [-0.216, 8.594, 21.595], [-0.214, 5.87, 21.403], [6.774, 3.343, 21.595], [-0.207, 5.503, 18.98], [-0.216, 7.127, 22.986], [1.533, 9.711, 21.888], [3.286, 5.866, 21.406], [7.062, 6.146, 16.556], [6.295, 2.038, 17.985], [0.197, 1.729, 16.468], [6.777, 1.877, 22.986], [8.536, 8.273, 23.417], [2.154, 10.311, 16.818], [5.134, 4.438, 19.819], [8.255, 2.08, 16.012], [7.696, 10.298, 14.47], [-0.122, 1.922, 19.561], [7.373, 9.908, 17.414], [10.161, 7.027, 15.299], [5.047, 6.783, 16.206], [9.277, 2.245, 11.715], [5.278, 2.04, 14.849], [9.23, 5.272, 13.925], [1.318, 3.146, 16.322], [0.052, 4.151, 11.832], [7.895, 10.267, 9.894], [4.791, 6.85, 19.705], [6.511, 1.496, 12.643], [3.248, 6.218, 16.652], [2.764, 1.999, 15.008]]}, "run_times": ["melt and quench of 2 cells with the learned potential PET-MAD, 64 runs (160 atoms): 1,994 to 6,026 s each on 4 vCPUs (AMD EPYC, Intel Xeon).", "r²SCAN relaxation, 127 runs (160 atoms): 106 to 1,113 s each on 16 vCPUs (AMD EPYC, Intel Xeon).", "HSE06 single point, 4 runs (160 atoms): 590 to 739 s each on 16 vCPUs (AMD EPYC, Intel Xeon)."]}